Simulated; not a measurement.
{"formula": "Pt2AsO6", "space_group": "P4_2/mnm", "property": "plasma frequency and Fermi velocity", "method": {"name": "r²SCAN", "program": "The DFT code and BoltzTraP2 26.3.1", "known_error": "In our tests on 28 metals, its plasma frequencies missed the measured ones by 13% in the median and were mostly too high, most of all in the magnets Fe and FeSn, at 1.7 and 2.6 times the measured."}, "notes": ["BoltzTraP2 interpolated the bands from 108 irreducible k-points. The sums over the Fermi surface are at 300 K, without spin–orbit coupling. The plasma frequency is Drude's, unscreened. All electrons are taken to have one mean free path λ, which isn't calculated. Correlations that make electrons heavier are left out."], "values": {"plasma_frequency_eV": 2.67, "rms_fermi_velocity_1e5_m_per_s": 4.21, "resistivity_times_mean_free_path_1e-16_ohm_m2": 33.0, "lowest_plasma_frequency_eV": 1.35, "highest_plasma_frequency_eV": 3.13, "resistivity_times_mean_free_path_along_best_axis_1e-16_ohm_m2": 25.0, "resistivity_times_mean_free_path_along_worst_axis_1e-16_ohm_m2": 92.9}, "structure": {"cell": {"a": 4.57, "c": 9.244}, "sites": [["Pt", "4e", 0, 0, 0.3318], ["As", "2a", 0, 0, 0], ["O", "4f", 0.2995, 0.2995, 0], ["O", "8j", 0.3115, 0.3115, 0.3418]], "relaxed_in": "r²SCAN", "starting_structure": "a calculated one from the Alexandria database"}, "ground_state": {"method": "r²SCAN", "program": "dft", "energy_above_hull_meV_per_atom": 76, "magnetic_order": "none"}, "notes_on_the_results": {"notes": ["The plasma frequency is 3.13 eV in the ab plane and 1.35 along c, with a root mean square of 2.67. On their own k-mesh, these sums have 0.17 states per eV and atom at the Fermi level.", "The resistivity times λ is 25.0 × 10⁻¹⁶ Ω m² in the ab plane and 92.9 along c, with a harmonic mean of 33.0."]}, "run_times": {"this_property": ["r²SCAN single point with band energies, 3 runs (18 atoms, 216 k-points): from 7 s (bands at 50 k-points) to 17 s (bands at 320 k-points) on 16 vCPUs (AMD EPYC), summing to 34 s.", "BoltzTraP2, band interpolation and Boltzmann transport, 2 runs (18 atoms, 3 bands): 2 s (108 irreducible k-points) and 3 s (50 irreducible k-points) on 4 vCPUs (AMD EPYC).", "Together these used 9.4 vCPU-minutes."]}}